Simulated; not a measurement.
{"material": "amorphous In₇₀Sn₃₀ oxide", "family": "amorphous oxide semiconductors", "design": {"base": "In", "second": "Sn", "second_percent": 30, "third": null, "third_percent": 0, "fourth": null, "fourth_percent": 0}, "nominal_atomic_percent": {"In": 26.42, "O": 62.26, "Sn": 11.32}, "method": "One cell of this glass, which learned potentials quenched from the melt and DFT then relaxed. One cell's values scatter about the glass's. Springs kept the hot anions from pairing. So fast a quench leaves more disorder than a real glass has, and the composition may really crystallise or unmix. VASP then calculated the cells in r²SCAN+rVV10 at one k-point, without spin. A cell counts as relaxed if no force is over 0.15 eV/Å. A learned potential proposes how the ions follow a strain or a field, and directions in which it slides are pinned. That can leave one cell's modulus a fifth too high. The moduli are Voigt's averages, an upper bound. Neighbours are counted within 1.32 times the cation's usual distance to its three nearest anions, and their means are over the cations. The mean bond length averages each kind of bond's median. The formation energy is from the elements' crystals and molecules, whose runs had their own cutoff and k-meshes, with no correction. The electrons' responses are plain r²SCAN's. The spectrum is of independent electrons on a finer mesh, with the empty bands raised by HSE06's shift. Tauc's line is fitted where α is 30,000 to 200,000 per cm, and no gap is given where it ends well below the cells' lowest transitions. The index is at 633 nm, from ε∞ in a finite field, with that spectrum's dispersion.", "check_against_measurements": {"summary": "Against measurements on dense films and bulk glasses of oxides and oxynitrides, this method's mean error, and its root-mean-square error in a change, were: density 1% low and 5% (45 cases); Young's modulus 18% low and 21% (29 cases); index 1% high and 3% (34 cases); dielectric constant κ 3% low and 37% (76 cases); Tauc gap 13% low and 23% (31 cases, and 1 with no value). Over amorphous materials of all sorts, they were 1% high and 2% for 50 bond lengths, and 1% high and 13% for 53 coordination numbers. No formation energy or thermal conductivity was compared.", "properties": {"density": {"bar": "met", "least_change_taken_as_resolved": "12%"}, "Young's modulus": {"bar": "missed, with an error in a change of 21% (23% among films), against a bar of 11% and 64% for predicting no change", "least_change_taken_as_resolved": "26%"}, "refractive index": {"bar": "missed, with an error in a change of 4.1% among films, against a bar of 3.5% and 19% for predicting no change", "least_change_taken_as_resolved": "7%"}, "dielectric constant κ": {"bar": "missed, with an error in a change of 37% (45% among films), against a bar of 15% and 90% for predicting no change", "least_change_taken_as_resolved": "57%"}, "mean bond length": {"bar": "missed, with an error in a change of 2.7% among films, against a bar of 2% and 22% for predicting no change", "least_change_taken_as_resolved": "4%"}, "mean coordination number": {"bar": "missed, with an error in a change of 13% (15% among films), against a bar of 10% and 69% for predicting no change", "least_change_taken_as_resolved": "17%"}}}, "atoms_in_the_cell": {"In": 26, "O": 61, "Sn": 11}, "density_g_per_cm3": 6.402, "youngs_modulus_gpa": 99.683, "mean_coordination": 5.568, "mean_bond_length_angstrom": 2.122, "formation_energy_ev_per_atom": -1.725, "bulk_modulus_gpa": 86.845, "shear_modulus_gpa": 38.085, "failures": [], "structure_from_the_learned_potential": {"cubic_cell_side_angstrom": 11.129, "positions_angstrom": {"In": [[8.33, 3.339, 0.755], [1.016, 6.597, 4.263], [6.9, 8.266, 10.463], [10.145, 3.57, 8.687], [5.378, 7.63, 7.517], [2.034, 6.924, 7.293], [7.417, 10.928, 6.353], [1.854, 1.364, 3.335], [5.132, 7.766, 2.041], [10.158, 6.059, 10.803], [2.146, 3.828, 0.175], [8.487, 0.74, 9.18], [8.843, 6.858, 2.38], [2.957, 9.717, 8.545], [10.766, 0.381, 6.314], [4.03, 1.599, 5.435], [5.268, 4.737, 1.064], [0.153, 9.617, 2.753], [5.07, 1.45, 9.77], [10.135, 9.516, 10.884], [5.187, 1.762, 1.989], [3.933, 7.052, 10.125], [10.638, 1.354, 0.856], [4.482, 5.377, 4.74], [1.463, 1.177, 8.869], [6.611, 2.774, 6.983]], "O": [[8.17, 2.88, 8.631], [0.532, 1.781, 4.885], [4.192, 2.929, 0.488], [2.21, 3.125, 9.384], [5.175, 3.216, 8.618], [8.438, 7.111, 5.82], [8.147, 10.02, 10.282], [6.193, 9.259, 6.465], [2.887, 6.714, 5.215], [6.551, 0.804, 8.262], [1.263, 10.678, 7.614], [2.981, 11.019, 4.665], [4.54, 3.786, 6.024], [2.588, 2.294, 6.818], [9.337, 5.468, 9.059], [1.04, 4.392, 4.369], [6.941, 0.657, 2.852], [1.873, 8.454, 3.409], [8.788, 1.216, 5.413], [0.027, 2.123, 7.625], [0.395, 8.457, 0.847], [10.889, 0.281, 10.149], [4.954, 8.81, 3.867], [0.867, 5.898, 2.307], [5.789, 0.595, 0.373], [3.329, 0.394, 9.452], [0.949, 0.221, 1.95], [3.749, 2.211, 3.419], [9.521, 2.566, 2.567], [8.457, 1.339, 0.166], [10.164, 4.265, 6.599], [5.701, 6.713, 0.261], [0.987, 5.757, 10.712], [11.038, 10.018, 4.904], [6.705, 3.277, 2.187], [7.168, 4.823, 7.112], [2.115, 7.895, 9.16], [4.906, 8.732, 9.272], [7.013, 7.136, 3.143], [1.721, 4.821, 7.207], [7.441, 3.674, 4.946], [8.926, 7.614, 0.271], [1.025, 2.951, 1.768], [10.28, 7.874, 3.473], [9.195, 10.737, 7.54], [6.564, 9.145, 1.222], [0.257, 7.335, 6.109], [9.526, 10.461, 1.604], [8.234, 9.539, 4.785], [9.46, 5.072, 1.393], [10.346, 3.201, 10.757], [6.895, 4.351, 10.797], [3.406, 8.678, 6.76], [4.569, 5.754, 2.768], [6.902, 6.948, 8.855], [3.305, 5.527, 0.372], [5.737, 6.675, 5.713], [6.066, 1.328, 5.54], [9.605, 5.334, 3.931], [3.968, 5.953, 8.232], [3.381, 8.182, 0.842]], "Sn": [[6.725, 8.18, 4.829], [3.455, 3.943, 7.851], [8.626, 5.114, 5.685], [3.2, 9.022, 4.792], [7.372, 5.028, 9.035], [0.827, 3.363, 6.091], [7.924, 2.095, 3.859], [1.803, 7.026, 0.972], [7.534, 10.865, 1.113], [9.871, 8.477, 5.382], [10.856, 4.192, 2.782]]}}, "structure_relaxed_by_dft": {"cubic_cell_side_angstrom": 11.096, "positions_angstrom": {"In": [[8.31, 3.328, 0.769], [0.99, 6.574, 4.261], [6.877, 8.248, 10.422], [10.13, 3.579, 8.673], [5.368, 7.605, 7.487], [2.025, 6.91, 7.277], [7.395, 10.899, 6.32], [1.847, 1.358, 3.324], [5.125, 7.742, 2.03], [10.137, 6.066, 10.776], [2.113, 3.809, 0.174], [8.474, 0.74, 9.136], [8.819, 6.849, 2.368], [2.962, 9.689, 8.537], [10.746, 0.381, 6.295], [4.017, 1.589, 5.421], [5.24, 4.708, 1.069], [0.152, 9.582, 2.732], [5.051, 1.48, 9.757], [10.102, 9.48, 10.826], [5.159, 1.735, 1.988], [3.93, 7.026, 10.099], [10.617, 1.339, 0.852], [4.465, 5.347, 4.723], [1.452, 1.172, 8.852], [6.591, 2.767, 6.959]], "O": [[8.164, 2.865, 8.616], [0.522, 1.779, 4.867], [4.168, 2.897, 0.484], [2.221, 3.113, 9.353], [5.181, 3.245, 8.613], [8.408, 7.111, 5.811], [8.115, 9.999, 10.229], [6.169, 9.239, 6.44], [2.868, 6.689, 5.205], [6.525, 0.816, 8.21], [1.272, 10.642, 7.59], [2.97, 10.982, 4.644], [4.54, 3.765, 6.02], [2.582, 2.286, 6.801], [9.284, 5.453, 9.059], [1.043, 4.38, 4.364], [6.92, 0.634, 2.846], [1.87, 8.411, 3.376], [8.767, 1.236, 5.409], [0.014, 2.112, 7.605], [0.381, 8.409, 0.836], [10.849, 0.275, 10.102], [4.937, 8.791, 3.853], [0.858, 5.867, 2.297], [5.784, 0.592, 0.363], [3.324, 0.404, 9.431], [0.967, 0.205, 1.926], [3.737, 2.22, 3.416], [9.491, 2.548, 2.577], [8.442, 1.343, 0.162], [10.13, 4.266, 6.588], [5.704, 6.679, 0.253], [0.989, 5.728, 10.671], [11.024, 9.998, 4.873], [6.674, 3.253, 2.201], [7.149, 4.809, 7.097], [2.11, 7.868, 9.154], [4.9, 8.714, 9.248], [6.987, 7.103, 3.13], [1.708, 4.81, 7.198], [7.4, 3.693, 4.919], [8.888, 7.61, 0.264], [1.026, 2.929, 1.781], [10.241, 7.857, 3.48], [9.177, 10.661, 7.5], [6.547, 9.118, 1.219], [0.244, 7.33, 6.114], [9.507, 10.423, 1.586], [8.206, 9.529, 4.742], [9.43, 5.057, 1.384], [10.369, 3.184, 10.733], [6.856, 4.302, 10.777], [3.398, 8.658, 6.744], [4.546, 5.739, 2.756], [6.892, 6.929, 8.818], [3.296, 5.497, 0.369], [5.725, 6.647, 5.684], [6.059, 1.328, 5.481], [9.583, 5.327, 3.925], [3.967, 5.937, 8.206], [3.376, 8.165, 0.837]], "Sn": [[6.705, 8.16, 4.807], [3.447, 3.937, 7.833], [8.593, 5.116, 5.671], [3.18, 8.987, 4.774], [7.321, 5.003, 9.022], [0.819, 3.355, 6.081], [7.868, 2.094, 3.857], [1.806, 6.998, 0.972], [7.517, 10.835, 1.102], [9.837, 8.483, 5.388], [10.822, 4.171, 2.781]]}}, "run_times": ["melt and quench on the learned potential PET-MAD-S 1.6 (with VASP's single points, to correct its pressure), 6 runs (98 to 101 atoms): 3,003 to 6,239 s each on 16 vCPUs (AMD EPYC, Intel Xeon).", "r²SCAN+rVV10 relaxation in VASP, 6 runs (98 to 101 atoms): 438 to 2,861 s each on 16 vCPUs (AMD EPYC, Intel Xeon).", "r²SCAN response to a field in VASP, 4 runs (98 atoms): 1,988 to 2,812 s each on 16 vCPUs (AMD EPYC, Intel Xeon).", "r²SCAN+rVV10 force constants in VASP, 4 runs (98 atoms): 889 to 1,416 s each on 16 vCPUs (AMD EPYC).", "r²SCAN+rVV10 elastic constants in VASP, 6 runs (98 to 101 atoms): 1,268 to 2,465 s each on 16 vCPUs (AMD EPYC, Intel Xeon).", "HSE06 levels in VASP, 4 runs (98 atoms): 190 to 382 s each on 16 vCPUs (AMD EPYC, Intel Xeon).", "r²SCAN optical spectrum in VASP, 4 runs (98 atoms): 1,071 to 2,319 s each on 16 vCPUs (AMD EPYC, Intel Xeon)."]}